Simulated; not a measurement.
{"formula": "Rb2YBiS4", "space_group": "P2/m", "property": "orbital make-up of the electronic states", "method": {"name": "r²SCAN+rVV10, with Löwdin's projections of the states", "program": "our DFT code", "known_error": "In our tests on 61 crystals, our DFT code and VASP agreed within 0.05 eV on a centre and 1 point on a share nine times in ten, but another choice of orbitals often changes a share by 10 to 60% of itself, and typically moves a centre by 0.1 eV, or by 0.3 for an early metal's d and 0.7 for a metal's p."}, "notes": ["Our DFT code projects the states on free atoms' orbitals, made orthogonal by Löwdin's method, and our own script averages over energy, so counts and shares are approximate.", "A shell's centre is the mean energy of the middle 80% of its filled states, over all its element's atoms, and its marks are the means around their 10% and 90% points. Its count includes its share of the bonds, so a formally empty shell has one too.", "Energies are from the valence-band top, and states are counted down to −17 eV. A shell may have gaps between its marks, so its centre is a mean and needn't be a level. Weight in a distant band can pull a mark far out, and the centre too.", "The shares of the highest filled and the lowest empty state are means over any states that are degenerate with them. Those within 0.3 eV can differ, since a flatter band nearby can outweigh that state.", "The rest of the states lies in shells that aren't named, such as most elements' outer s, or in no orbital, as between the atoms. Most metals' empty p shells aren't projected on, so their neighbours' counts and shares take in part of that weight.", "The d shell of Y is wide enough to take in part of the neighbours' states, so its weight in the filled states can be too high.", "These states are calculated without spin–orbit coupling, which would split Bi 6p and Rb 4p.", "The remaining notes are on the crystal's structure and ground state.", "Without spin–orbit coupling, the gap in r²SCAN+rVV10 of a compound of Pb, Bi or Po can be far wider than the real one, as it is in PbTe and Bi₂Te₃.", "With spin–orbit coupling a gap in r²SCAN+rVV10 is usually too narrow, so it needn't be nearer the real one than the gap without."], "values": {"filled_shells": {"Rb 4p": {"electrons_per_atom": 6.0, "centre_eV": -10.47, "lower_mark_eV": -11.0, "upper_mark_eV": -10.3}, "Y 4d": {"electrons_per_atom": 1.7, "centre_eV": null, "lower_mark_eV": null, "upper_mark_eV": -1.0}, "Bi 6s": {"electrons_per_atom": 2.0, "centre_eV": -9.52, "lower_mark_eV": -13.0, "upper_mark_eV": -2.2}, "Bi 6p": {"electrons_per_atom": 2.1, "centre_eV": null, "lower_mark_eV": null, "upper_mark_eV": -2.3}, "S 3p": {"electrons_per_atom": 4.9, "centre_eV": -1.72, "lower_mark_eV": -3.3, "upper_mark_eV": -0.7}}, "shares_within_0.3_eV_of_the_valence_band_top_percent": {"S 3p": 80, "Bi 6s": 13, "Y 4d": 4, "the rest": 3}, "shares_within_0.3_eV_of_the_conduction_band_bottom_percent": {"Bi 6p": 59, "S 3p": 17, "Y 4d": 2, "the rest": 22}, "shares_of_the_highest_filled_state_percent": {"S 3p": 84, "Bi 6s": 13, "the rest": 3}, "shares_of_the_lowest_empty_state_percent": {"Bi 6p": 60, "S 3p": 15, "the rest": 24}}, "structure": {"cell": {"a": 7.122, "b": 4.084, "c": 7.961, "beta": 107.08}, "sites": [["Rb", "1a", 0, 0, 0], ["Rb", "1e", 0.5, 0.5, 0], ["Y", "1f", 0, 0.5, 0.5], ["Bi", "1g", 0.5, 0, 0.5], ["S", "2m", 0.2252, 0, 0.6958], ["S", "2n", 0.2592, 0.5, 0.3001]], "relaxed_in": "r²SCAN+rVV10", "starting_structure": "a calculated one from the Alexandria database"}, "ground_state": {"method": "r²SCAN+rVV10", "program": "our DFT code", "energy_above_hull_meV_per_atom": 0, "magnetic_order": "none"}, "notes_on_the_results": {"notes": ["Part of Y 4d lies far down, among the s bands, which pull its lower mark down to −11.6 eV, and can pull its centre too, which comes out at −3.18 eV, so neither is given as a value.", "Part of Bi 6p lies far down, among the s bands, which pull its lower mark down to −11.6 eV, and can pull its centre too, which comes out at −3.98 eV, so neither is given as a value.", "The highest energy at which Rb 4p holds most of the states is −10.03 eV, and the next band begins 0.20 eV above that."]}, "run_times": {"this_property": ["Our DFT code, r²SCAN+rVV10 single point with density of states (8 atoms, 96 k-points, 896-point k-mesh for the density of states): 24 s on 16 vCPUs (Intel Xeon)."]}}